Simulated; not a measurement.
{"formula": "Sc4Pd2AuIn", "space_group": "R-3m", "property": "electric field gradients and quadrupole couplings", "method": {"name": "r²SCAN", "program": "our DFT code", "known_error": "These runs use's own PAW data, which differ from the ground state's."}, "notes": ["The gradients are for atoms at rest. Vzz is the tensor's principal value of largest size. A coupling is the size of eQVzz/h, for the isotope's tabulated quadrupole moment Q (Stone, IAEA, INDC(NDS)-0833, 2021). A site's number counts its element's sites in the structure's order.", "Spin–orbit coupling is left out, which can move the gradients at and beside Au and In. In our tests it moved some heavy elements' by next to nothing, and Bi's in Bi₂Se₃ by over half."], "caution": "Some of these results are doubtful; see the notes after them.", "values": {"sites": {"Sc1": {"Vzz_1e21_V_per_m2": -0.07, "asymmetry": 0.0, "isotope": "45Sc", "quadrupole_coupling_size_MHz": 0.375, "highest_NQR_line_MHz": 0.08}, "Sc2": {"Vzz_1e21_V_per_m2": -0.09, "asymmetry": 0.0, "isotope": "45Sc", "quadrupole_coupling_size_MHz": 0.488, "highest_NQR_line_MHz": 0.105}, "Pd": {"Vzz_1e21_V_per_m2": 0.6, "asymmetry": 0.0, "isotope": "105Pd", "quadrupole_coupling_size_MHz": 9.51, "highest_NQR_line_MHz": 2.85}, "Au": {"Vzz_1e21_V_per_m2": 6.36, "asymmetry": 0.0, "Vzz_axis": "along c (towards a neighbouring Sc)", "isotope": "197Au", "quadrupole_coupling_size_MHz": 84.1, "highest_NQR_line_MHz": 42.0}, "In": {"Vzz_1e21_V_per_m2": -3.57, "asymmetry": 0.0, "isotope": "115In", "quadrupole_coupling_size_MHz": 66.6, "highest_NQR_line_MHz": 11.1}}}, "structure": {"cell": {"a": 4.778, "c": 23.537}, "sites": [["Sc", "6c", 0, 0, 0.1199], ["Sc", "6c", 0, 0, 0.3714], ["Pd", "6c", 0, 0, 0.241], ["Au", "3a", 0, 0, 0], ["In", "3b", 0, 0, 0.5]], "relaxed_in": "r²SCAN", "starting_structure": "a calculated one from the Alexandria database"}, "ground_state": {"method": "r²SCAN", "program": "our DFT code", "energy_above_hull_meV_per_atom": 37, "magnetic_order": "none"}, "notes_on_the_results": {"notes": ["At Au, a coarser mesh of k-points changes the gradient by 5%.", "By Löwdin's projections in our DFT code, Au's d orbitals hold 9.57 electrons, and dxy + dx²−y² − (dxz + dyz)/2 − dz² is 0.00, with z along the axis of Vzz. These counts move charge from anions to cations, so they compare only between sites with like neighbours, and to about 0.03 electron. A positive imbalance makes Vzz more positive, but uneven p orbitals, which aren't counted, often outweigh it.", "The gradient at Pd is what is left of large parts that cancel. In our repeats of gradients over 0.3 × 10²¹ V/m² that passed our other checks, our DFT code's and VASP's sizes differed by over a quarter at 3 of 36 sites of Pd.", "The gradient at Au is less sure than the known error says. Those of linear gold(I) were 11 to 38% too small, and those of square-planar gold(III) up to 1.9 mm/s off, most of all where the measured one is near zero.", "At Sc1, Sc2, Pd and In, a coarser mesh of k-points may change the gradient by up to a quarter, or by 0.04 × 10²¹ V/m² where it is small."]}, "run_times": {"this_property": ["Our DFT code, r²SCAN single point with electric field gradients (8 atoms, 2,916 k-points): 3.1 min on 4 vCPUs (Intel Xeon).", "Our DFT code, r²SCAN single point with electric field gradients on a coarser k-mesh as a check (8 atoms, 1,323 k-points): 28 s on 4 vCPUs (Intel Xeon).", "Our DFT code, r²SCAN single point (8 atoms, 784 k-points): 27 s on 4 vCPUs (AMD EPYC).", "Together these used 16 vCPU-minutes."]}}